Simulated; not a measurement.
{"formula": "V2CoIr", "space_group": "P4/mmm", "property": "magnetocrystalline anisotropy and orbital moments", "method": {"name": "r²SCAN with spin–orbit coupling, in the projected form, by second variation, summed by tetrahedra", "program": "dft", "known_error": "On 20 ferromagnetic metals in our tests, given their measured structures and orders, it had the measured easy direction for 16 and the anisotropy constant within a factor of two for 10, but another order can reverse its sign. r²SCAN has no unique form for spins that can tilt. On 60 random magnets with small cells, in the DFT code but with smearing, older PAW data and coarser k-meshes, the spin–orbit part in its multicollinear form, which we trust less, differed from the projected form's by a median of 21%, and had the other sign for 6. In the projected form, second variation came within 10% of self-consistent runs for 56 of the 58 of those that had both."}, "notes": ["In the calculated order, spins are opposed in all of the Co–Co pairs at 3.56 Å and in none at 3.78 Å. The real crystal's pattern can be another.", "With so heavy an element, second variation can be a third off a self-consistent result.", "The anisotropy is for 0 K, and includes the dipolar energy. We haven't tested the orbital moments against measurements.", "The remaining notes are on the crystal's structure and ground state.", "r²SCAN puts the magnetic metals Cr, Fe and Co too low in energy beside many of their compounds, so one that has been made can seem unstable, most of all where that element is among its competing phases.", "r²SCAN can give a metal moments that are too large, or that the real one lacks, and can choose the wrong order."], "structure": {"cell": {"a": 3.775, "c": 3.563}, "sites": [["V", "2e", 0, 0.5, 0.5], ["Co", "1a", 0, 0, 0], ["Ir", "1c", 0.5, 0.5, 0]], "relaxed_in": "r²SCAN", "starting_structure": "a calculated one from the Alexandria database"}, "values": {"anisotropy_constant_MJ_per_m3": -3.71, "anisotropy_energy_meV_per_magnetic_atom": -1.2, "easy_plane_at_right_angles_to": "c", "direction_is_clear_of_the_k_point_error": true, "orbital_moments_μB": {"spins along c": {"Co": 0.05, "Ir": 0.023}, "spins along a": {"Co": 0.052, "Ir": 0.014}}}, "ground_state": {"method": "r²SCAN", "program": "dft", "energy_above_hull_meV_per_atom": 119, "magnetic_order": "antiferromagnetic"}, "notes_on_the_results": {"notes": ["Spin–orbit coupling is added to the collinear state by second variation. In r²SCAN the spin moments within atomic spheres are Co ±1.09, Ir ±0.11 μB.", "The spins lie in the plane at right angles to c. Along c they cost 1.17 meV per magnetic atom more, so K = −3.71 MJ/m³, to within about 0.33 from the k-points and how they are summed.", "In meV per magnetic atom, the energy along a less that along c is made of −0.96 from spin–orbit coupling in second variation with smearing, −0.21 from removing the smearing and +0.00 from the dipolar fields between the atoms (without a sample's shape). Half the change in each element's spin–orbit energy is V +0.01, Co +0.44, Ir −1.23. That splits what two elements cause together equally between them, and would add up to the first part if second order were exact.", "Orbital moments are means over a site's atoms, projected on orthogonalised (Löwdin) atomic orbitals, in second variation, and positive where parallel to the atom's spin.", "The dipolar part is summed over the spin density of the run without spin–orbit coupling. It leaves out each atom's field on itself, taking an atom to be all the points that lie nearest to it.", "In its projected form, r²SCAN sees the spin density only along the direction that is being tested, so a tilt of the spins away from that direction has no exchange field.", "The finest k-mesh has 11,664 points. The directions' energies are summed on it by tetrahedra, which have no smearing but converge more slowly with the k-mesh. The density, the spin and orbital moments and the elements' shares have a Gaussian smearing of 0.1 eV. The PAW data and the cutoff, of 627 eV, are the defaults of the DFT code."]}, "run_times": {"this_property": ["r²SCAN single point (8 atoms, 432 k-points, spin-polarised): 18 s on 4 vCPUs (Intel Xeon).", "NumPy and SciPy, dipolar sum over the spin density: 4 s on 4 vCPUs (Intel Xeon).", "r²SCAN single point with force-theorem magnetic anisotropy, continued from the converged state, 2 runs (8 atoms, 432 k-points, spin-polarised): 3.0 min (3,456-point k-mesh for the non-self-consistent bands) and 6.5 min (11,664-point k-mesh for the non-self-consistent bands) on 4 vCPUs (Intel Xeon).", "Together these used 40 vCPU-minutes."]}}